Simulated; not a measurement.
{"formula": "In2GeS", "space_group": "I-42d", "property": "effective masses", "method": {"name": "r²SCAN+rVV10 without spin–orbit coupling or phonons, as the bare bands' conductivity masses, averaged over each edge's carriers at 300 K", "program": "The DFT code and BoltzTraP2 26.3.1"}, "notes": ["A carrier's mass is the harmonic mean over directions.", "The distance to the next band is the least at one k-point, among the states within 0.1 eV of the edge.", "A density-of-states mass gives the effective density of states at 300 K, and can lie under the conductivity mass where a band isn't parabolic."], "caution": "Some of these results are doubtful; see the notes after them.", "values": {"electron_mass_mₑ": 0.048, "electron_masses_by_direction_mₑ": {"in the ab plane": 0.05, "along c": 0.044}, "electron_density_of_states_mass_mₑ": 0.042, "effective_density_of_conduction_states_at_300_K_per_cm3": 2.2e+17, "conduction_bottom_at": "Γ", "distance_to_the_next_conduction_band_eV": 1.53, "hole_mass_mₑ": 0.98, "hole_masses_by_direction_mₑ": {"in the ab plane": 0.97, "along c": 0.99}, "hole_density_of_states_mass_mₑ": 3.6, "effective_density_of_valence_states_at_300_K_per_cm3": 1.7e+20, "valence_top_at": "Γ", "distance_to_the_next_valence_band_eV": 0.0}, "structure": {"cell": {"a": 5.978, "c": 12.266}, "sites": [["In", "8d", 0.2424, 0.25, 0.125], ["Ge", "4a", 0, 0, 0], ["S", "4b", 0, 0, 0.5]], "relaxed_in": "r²SCAN+rVV10", "starting_structure": "a calculated one from the Alexandria database"}, "ground_state": {"method": "r²SCAN+rVV10", "program": "dft", "energy_above_hull_meV_per_atom": 33, "magnetic_order": "none"}, "notes_on_the_results": {"notes": ["The gap of these bands, 0.40 eV, is well under HSE06's with spin–orbit coupling, 0.67, so a light band's mass is probably too light.", "The remaining notes are on the crystal's structure and ground state.", "In r²SCAN+rVV10, a gap as narrow as this crystal's is often half the real one, or less."], "on_the_method": {"known_error": "These bands' gap is far from HSE06's, which our tests don't cover, and a light band's mass can then be off by a factor of two or more."}}, "run_times": {"this_property": ["r²SCAN+rVV10 single point with band energies, 2 runs (8 atoms, 147 k-points): 27 s (bands at 1 k-point) and 39 s (bands at 30 k-points) on 4 vCPUs (Intel Xeon).", "r²SCAN+rVV10 single point with band energies, 5 runs (8 atoms, 147 k-points): from 16 s (bands at 253 k-points) to 24 s (bands at 176 k-points) on 16 vCPUs, summing to 98 s.", "BoltzTraP2, band interpolation and Boltzmann transport (8 atoms, 4 bands, 688 irreducible k-points): 14 s on 4 vCPUs (AMD EPYC).", "Together these used 31 vCPU-minutes."]}}